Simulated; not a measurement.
{"material": "YIr₂ on Ge(111)", "family": "metallic compounds on silicon and germanium", "design": {"semiconductor": "Ge", "face": "(111)", "contact": "YIr2"}, "name": "YIr₂ on Ge(111)", "semiconductor": "Ge", "semiconductor_face": "(111)", "contact": "YIr2", "contact_structure": "relaxed from COD 2310885", "contact_space_group": "Fd-3m", "spin": "none, so any magnetic order is left out", "terminating_element": null, "segregated_element": null, "method": "Periodic cells of alternating semiconductor and contact, each with two interfaces and its own orientation of the contact, which takes the strain. The learned potential PET-MAD chose each cell's endings and arrangement. Our DFT code then relaxed all but the semiconductor's middle in r²SCAN (PAW, 480 eV). A barrier joins r²SCAN's Fermi level to the bulk's HSE06 band edges through the electrostatic potential in that middle, with spin–orbit coupling in the valence edge. It and the interface energy are means of the cell's two interfaces. The interface energy is against the bulk semiconductor and the strained contact, whose strain energy is the learned potential's, at the chemical potentials given, which are in the middle of any range that is left free, and against the pure element for any added atoms. That with no reservoir has each cell at the potentials that favour it least, of those that the two crystals allow. A relaxation has settled once its forces are under 0.12 eV/Å and the next step promises under 0.03 eV, or once they are under 0.35 eV/Å and two steps have gained under 0.03 eV.", "check_against_measurements": {"summary": "This method failed its comparison with measurements on such contacts. Against published barriers of 12 compound contacts on Si and Ge, half of them sputtered nitrides and most with one reading, it was 0.30 eV off (root mean square). The difference between two contacts was 0.36 eV off, which is worse than the 0.26 eV of predicting none, and had the right sign in only 7 of 18 pairs that differ by 0.2 eV or more. Three of the nitrides, including the worst miss, had an amorphous layer at the interface, which the calculation lacks, but it fails without them too. SiGe and interface energies are unchecked. So these values are this method's, and aren't known to be a real contact's.", "properties": {}}, "known_limit": "In the comparison with measurements, six of the seven contacts on Ge whose electron barriers were calculated under 0.35 eV measure 0.49 to 0.60 eV. So a low calculated electron barrier on Ge, or a high one for holes, is probably not a real contact's.", "notes": ["every interface is clean and at 0 K; the search lets the outer 3 to 4 Å of each crystal mix, which for a reactive metal can take up most or all of the contact, as that may be only 11 Å thick", "the search is short and can miss the lowest arrangement, and the barriers have no image lowering or band bending", "the k-mesh is shifted to leave out the zone's centre, so states at a band's very edge aren't sampled; a negative barrier means that the Fermi level lies in the band, and its size is rough", "VASP supplied the band edges' small steps from the k-mesh to the true extrema, and the spin–orbit shift"], "caution": "Some of these results are doubtful; see the notes after them.", "electron_barrier_eV": 0.39, "hole_barrier_eV": 0.27, "hse06_band_gap_eV": 0.65, "interface_energy_J_per_m2": 0.49, "interface_energy_with_no_reservoir_J_per_m2": 1.01, "values_are": "means over the cells", "cells_without_a_result": 0, "barrier_standard_error_eV": 0.1, "barrier_standard_error_is": "from the 0.14 eV by which such a contact's cells usually scatter", "chemical_potentials_against_the_elements_eV": {"Ge": 0.0, "Y": -1.33, "Ir": -0.66}, "cells": [{"contact_face": "(111)", "contact_strains_percent": [-0.4, -0.4], "area_angstrom2": 97.6, "formula": "Ge104Ir43Y27", "electron_barrier_eV": 0.32, "hole_barrier_eV": 0.34, "interface_energy_J_per_m2": 0.48, "depth_of_the_deepest_atom_whose_bonding_differs_from_the_bulks_angstrom": 4.1, "k_mesh": [4, 4, 1], "largest_force_eV_per_angstrom": 0.038, "relaxation_settled": true, "thickest_mixed_layer_angstrom": 2.9, "contact_atoms": 70, "contact_atoms_over_3.6_angstrom_from_the_semiconductors": 36, "structure_from_the_learned_potential": {"lattice_angstrom": [[-2.007, 10.427, 0.0], [-8.027, -6.951, 0.0], [-2.063, -2.879, 37.171]], "species": ["Y", "Y", "Y", "Y", "Ir", "Ir", "Ir", "Ir", "Y", "Y", "Y", "Y", "Ge", "Ge", "Ge", "Ge", "Ir", "Ir", "Ir", "Ge", "Ir", "Ir", "Ir", "Ir", "Ge", "Ge", "Ge", "Ge", "Ge", "Ge", "Ge", "Ge", "Y", "Y", "Ge", "Ge", "Ge", "Ge", "Ge", "Ge", "Ge", "Ge", "Ge", "Ge", "Ge", "Ge", "Ge", "Ge", "Ge", "Ge", "Ge", "Ge", "Ge", "Ge", "Ge", "Ge", "Ge", "Ge", "Ge", "Ge", "Ge", "Ge", "Ge", "Ge", "Ge", "Ge", "Ge", "Ge", "Ge", "Ge", "Ge", "Ge", "Ge", "Ge", "Ge", "Ge", "Ge", "Ge", "Ge", "Ge", "Ge", "Ge", "Ge", "Ge", "Ge", "Ge", "Ge", "Ge", "Ge", "Ge", "Ge", "Ge", "Ge", "Ge", "Ge", "Ge", "Ge", "Ge", "Ge", "Ge", "Ge", "Ge", "Ge", "Ge", "Ge", "Ge", "Ge", "Ge", "Ge", "Ge", "Ge", "Ge", "Ge", "Ge", "Ge", "Ge", "Ge", "Ge", "Y", "Y", "Ge", "Ge", "Ge", "Ge", "Ge", "Ge", "Ge", "Y", "Y", "Y", "Ir", "Ir", "Ir", "Ir", "Y", "Y", "Y", "Y", "Ir", "Ir", "Ir", "Ir", "Ir", "Ir", "Ir", "Ir", "Ir", "Ir", "Ir", "Ir", "Y", "Y", "Y", "Y", "Ir", "Ir", "Ir", "Ir", "Y", "Y", "Y", "Y", "Ir", "Ir", "Ir", "Ir", "Ir", "Ir", "Ir", "Ir", "Ir", "Ir", "Ir", "Ir"], "cartesian_positions_angstrom": [[-5.734, -4.526, -16.009], [-6.635, 0.656, -15.958], [-1.663, -1.036, -15.956], [-2.579, 4.12, -15.862], [-8.631, 3.017, -15.284], [-7.673, -2.244, -15.282], [-3.614, 1.265, -15.263], [-4.633, 6.498, -15.2], [-5.622, 3.564, -14.895], [-1.634, 7.051, -14.735], [-4.771, -1.571, -14.61], [-0.526, 1.713, -14.487], [-6.355, 6.01, -13.48], [-7.57, 1.832, -13.372], [-4.022, 7.938, -13.222], [-3.182, 2.672, -13.155], [-2.214, 9.635, -13.156], [-2.811, -0.165, -13.137], [-6.475, -3.347, -13.021], [-0.842, 4.452, -13.08], [-5.178, 1.265, -12.927], [-7.397, -0.585, -12.915], [-7.948, 4.215, -12.644], [-4.128, 5.239, -12.588], [-5.721, 3.31, -11.677], [-4.4, -0.382, -11.272], [-2.354, 4.072, -11.185], [-7.243, -4.709, -11.135], [-6.302, -1.894, -11.067], [-9.137, 2.756, -10.979], [-3.033, 6.746, -10.98], [-8.58, 0.292, -10.952], [-1.798, 1.024, -10.846], [-6.188, 6.016, -10.622], [-5.999, 3.486, -8.859], [-4.013, 0.025, -8.748], [-6.173, -3.418, -8.755], [-2.059, 3.531, -8.691], [-9.929, 3.436, -8.624], [-3.958, 6.985, -8.614], [-8.025, 0.009, -8.579], [-7.964, 4.659, -7.801], [-5.994, 1.216, -7.842], [-4.062, -2.284, -7.835], [-1.989, 1.166, -7.799], [-4.068, 4.637, -7.792], [-8.09, -2.297, -7.774], [-1.981, 8.116, -7.713], [-8.027, -2.317, -5.325], [-2.007, 8.11, -5.325], [-6.02, 1.158, -5.325], [-8.027, 4.634, -5.325], [-2.007, 1.158, -5.325], [-4.013, 4.634, -5.325], [-4.013, -2.317, -5.325], [-6.02, -1.158, -4.506], [-8.027, 2.317, -4.506], [-4.013, 2.317, -4.506], [-6.02, 5.793, -4.506], [-8.027, -4.634, -4.506], [-2.007, 5.793, -4.506], [-2.007, -1.158, -4.506], [-6.02, -1.158, -2.048], [-8.027, 2.317, -2.048], [-4.013, 2.317, -2.048], [-6.02, 5.793, -2.048], [-8.027, -4.634, -2.048], [-2.007, 5.793, -2.048], [-2.007, -1.158, -2.048], [-4.013, 0.0, -1.229], [-6.02, 3.476, -1.229], [-2.007, 3.476, -1.229], [-4.013, 6.951, -1.229], [-6.02, -3.476, -1.229], [-8.027, 0.0, -1.229], [-2.007, 10.427, -1.229], [-4.013, 0.0, 1.229], [-6.02, 3.476, 1.229], [-2.007, 3.476, 1.229], [-4.013, 6.951, 1.229], [-6.02, -3.476, 1.229], [-8.027, 0.0, 1.229], [0.0, 0.0, 1.229], [-2.007, 1.158, 2.048], [-4.013, 4.634, 2.048], [-8.027, -2.317, 2.048], [-2.007, 8.11, 2.048], [-4.013, -2.317, 2.048], [-6.02, 1.158, 2.048], [-8.027, 4.634, 2.048], [-2.007, 1.158, 4.506], [-4.013, 4.634, 4.506], [-8.027, -2.317, 4.506], [-2.007, 8.11, 4.506], [-4.013, -2.317, 4.506], [-6.02, 1.158, 4.506], [-8.027, 4.634, 4.506], [-8.027, -4.634, 5.325], [-2.007, 5.793, 5.325], [-6.02, -1.158, 5.325], [-8.027, 2.317, 5.325], [-2.007, -1.158, 5.325], [-4.013, 2.317, 5.325], [-6.02, 5.793, 5.325], [-4.002, 2.313, 7.758], [-6.008, 5.844, 7.753], [-6.085, -1.181, 7.769], [-2.005, 5.812, 7.778], [-7.908, -4.592, 7.791], [-2.069, -1.198, 7.805], [-8.074, 2.287, 7.843], [-1.864, 3.525, 8.621], [-4.002, 6.904, 8.654], [-0.147, 0.086, 8.667], [-4.126, -0.093, 8.715], [-6.04, 3.581, 8.694], [-8.062, -0.122, 8.782], [-5.882, -3.416, 8.806], [-3.804, 2.098, 10.577], [-8.375, 2.368, 10.829], [-4.633, -2.71, 11.002], [-0.827, 0.738, 11.057], [-1.272, 3.366, 11.108], [-4.062, 7.077, 11.09], [-5.402, -0.156, 11.205], [-6.033, 4.177, 11.19], [-7.956, -0.472, 11.429], [-6.634, -4.568, 12.498], [-2.717, -1.0, 12.649], [-3.624, 4.471, 12.832], [-5.831, 6.377, 12.951], [-8.618, -2.237, 13.014], [-9.774, 3.259, 13.078], [-4.614, 1.26, 13.104], [-2.075, 7.343, 13.471], [-5.864, -1.499, 13.762], [-1.75, 1.922, 13.807], [-6.736, 3.379, 13.838], [-3.194, -2.496, 15.128], [-5.219, -4.223, 15.258], [-7.71, -3.34, 15.293], [-4.174, 2.742, 15.32], [-2.161, 4.539, 15.299], [-1.178, -0.764, 15.296], [-3.702, 0.118, 15.341], [-4.741, 5.353, 15.302], [-7.211, -5.935, 15.364], [-8.693, 1.916, 15.371], [-8.177, -0.722, 15.372], [-6.159, 1.0, 15.433], [-1.687, 1.876, 17.016], [-5.668, -1.63, 17.001], [-2.71, 7.088, 16.843], [-6.689, 3.65, 17.047], [-7.699, 0.738, 17.526], [-3.692, 4.232, 17.492], [-6.682, -4.468, 17.525], [-2.701, -1.086, 17.465], [-9.72, 3.02, 18.003], [-5.679, 6.515, 18.004], [-8.712, -2.161, 18.004], [-4.688, 1.293, 18.052], [-6.685, -0.448, 19.682], [-2.712, 3.02, 19.699], [-7.728, 4.763, 19.751], [-3.706, 8.224, 19.701], [-7.185, 2.173, 19.721], [-3.17, 5.634, 19.72], [-6.216, -3.053, 19.732], [-2.21, 0.407, 19.678], [-9.215, 0.412, 19.646], [-5.189, 3.901, 19.751], [-8.211, -4.783, 19.722], [-4.178, -1.315, 19.744]]}, "structure_relaxed_in_r2scan": {"lattice_angstrom": [[-2.007, 10.427, 0.0], [-8.027, -6.951, 0.0], [-2.063, -2.93, 37.119]], "species": ["Y", "Y", "Y", "Y", "Ir", "Ir", "Ir", "Ir", "Y", "Y", "Y", "Y", "Ge", "Ge", "Ge", "Ge", "Ir", "Ir", "Ir", "Ge", "Ir", "Ir", "Ir", "Ir", "Ge", "Ge", "Ge", "Ge", "Ge", "Ge", "Ge", "Ge", "Y", "Y", "Ge", "Ge", "Ge", "Ge", "Ge", "Ge", "Ge", "Ge", "Ge", "Ge", "Ge", "Ge", "Ge", "Ge", "Ge", "Ge", "Ge", "Ge", "Ge", "Ge", "Ge", "Ge", "Ge", "Ge", "Ge", "Ge", "Ge", "Ge", "Ge", "Ge", "Ge", "Ge", "Ge", "Ge", "Ge", "Ge", "Ge", "Ge", "Ge", "Ge", "Ge", "Ge", "Ge", "Ge", "Ge", "Ge", "Ge", "Ge", "Ge", "Ge", "Ge", "Ge", "Ge", "Ge", "Ge", "Ge", "Ge", "Ge", "Ge", "Ge", "Ge", "Ge", "Ge", "Ge", "Ge", "Ge", "Ge", "Ge", "Ge", "Ge", "Ge", "Ge", "Ge", "Ge", "Ge", "Ge", "Ge", "Ge", "Ge", "Ge", "Ge", "Ge", "Ge", "Ge", "Y", "Y", "Ge", "Ge", "Ge", "Ge", "Ge", "Ge", "Ge", "Y", "Y", "Y", "Ir", "Ir", "Ir", "Ir", "Y", "Y", "Y", "Y", "Ir", "Ir", "Ir", "Ir", "Ir", "Ir", "Ir", "Ir", "Ir", "Ir", "Ir", "Ir", "Y", "Y", "Y", "Y", "Ir", "Ir", "Ir", "Ir", "Y", "Y", "Y", "Y", "Ir", "Ir", "Ir", "Ir", "Ir", "Ir", "Ir", "Ir", "Ir", "Ir", "Ir", "Ir"], "cartesian_positions_angstrom": [[-5.714, -4.449, -15.982], [-6.634, 0.706, -15.923], [-1.66, -1.002, -15.908], [-2.585, 4.17, -15.853], [-8.598, 3.017, -15.302], [-7.65, -2.196, -15.322], [-3.595, 1.323, -15.259], [-4.656, 6.536, -15.232], [-5.642, 3.615, -14.867], [-1.63, 7.087, -14.726], [-4.777, -1.519, -14.542], [-0.515, 1.762, -14.477], [-6.373, 6.048, -13.455], [-7.575, 1.899, -13.347], [-3.998, 7.92, -13.176], [-3.206, 2.738, -13.163], [-2.216, 9.653, -13.181], [-2.798, -0.148, -13.11], [-6.517, -3.34, -13.037], [-0.822, 4.511, -13.109], [-5.167, 1.293, -12.915], [-7.385, -0.505, -12.996], [-7.962, 4.245, -12.574], [-4.149, 5.35, -12.595], [-5.712, 3.388, -11.66], [-4.428, -0.422, -11.281], [-2.339, 4.128, -11.191], [-7.211, -4.645, -11.052], [-6.394, -1.853, -11.067], [-9.182, 2.766, -10.98], [-3.0, 6.686, -10.905], [-8.564, 0.294, -10.973], [-1.828, 1.085, -10.856], [-6.176, 6.14, -10.593], [-5.999, 3.48, -8.868], [-4.028, -0.01, -8.765], [-6.201, -3.51, -8.716], [-2.075, 3.534, -8.685], [-9.952, 3.451, -8.64], [-3.944, 6.964, -8.567], [-8.013, 0.003, -8.597], [-7.962, 4.62, -7.78], [-5.99, 1.202, -7.842], [-4.065, -2.318, -7.85], [-2.014, 1.153, -7.809], [-4.08, 4.616, -7.782], [-8.091, -2.304, -7.781], [-1.965, 8.128, -7.716], [-8.027, -2.317, -5.325], [-2.007, 8.11, -5.325], [-6.02, 1.158, -5.325], [-8.027, 4.634, -5.325], [-2.007, 1.158, -5.325], [-4.013, 4.634, -5.325], [-4.013, -2.317, -5.325], [-6.02, -1.158, -4.506], [-8.027, 2.317, -4.506], [-4.013, 2.317, -4.506], [-6.02, 5.793, -4.506], [-8.027, -4.634, -4.506], [-2.007, 5.793, -4.506], [-2.007, -1.158, -4.506], [-6.02, -1.158, -2.048], [-8.027, 2.317, -2.048], [-4.013, 2.317, -2.048], [-6.02, 5.793, -2.048], [-8.027, -4.634, -2.048], [-2.007, 5.793, -2.048], [-2.007, -1.158, -2.048], [-4.013, 0.0, -1.229], [-6.02, 3.476, -1.229], [-2.007, 3.476, -1.229], [-4.013, 6.951, -1.229], [-6.02, -3.476, -1.229], [-8.027, 0.0, -1.229], [-2.007, 10.427, -1.229], [-4.013, 0.0, 1.229], [-6.02, 3.476, 1.229], [-2.007, 3.476, 1.229], [-4.013, 6.951, 1.229], [-6.02, -3.476, 1.229], [-8.027, 0.0, 1.229], [0.0, 0.0, 1.229], [-2.007, 1.158, 2.048], [-4.013, 4.634, 2.048], [-8.027, -2.317, 2.048], [-2.007, 8.11, 2.048], [-4.013, -2.317, 2.048], [-6.02, 1.158, 2.048], [-8.027, 4.634, 2.048], [-2.007, 1.158, 4.506], [-4.013, 4.634, 4.506], [-8.027, -2.317, 4.506], [-2.007, 8.11, 4.506], [-4.013, -2.317, 4.506], [-6.02, 1.158, 4.506], [-8.027, 4.634, 4.506], [-8.027, -4.634, 5.325], [-2.007, 5.793, 5.325], [-6.02, -1.158, 5.325], [-8.027, 2.317, 5.325], [-2.007, -1.158, 5.325], [-4.013, 2.317, 5.325], [-6.02, 5.793, 5.325], [-3.968, 2.336, 7.771], [-6.007, 5.848, 7.753], [-6.058, -1.163, 7.768], [-2.001, 5.807, 7.783], [-7.902, -4.61, 7.795], [-2.057, -1.187, 7.81], [-8.034, 2.28, 7.838], [-1.84, 3.515, 8.633], [-3.997, 6.905, 8.641], [-0.113, 0.067, 8.668], [-4.103, -0.073, 8.731], [-6.023, 3.594, 8.71], [-8.044, -0.121, 8.765], [-5.882, -3.41, 8.782], [-3.866, 2.138, 10.596], [-8.346, 2.39, 10.806], [-4.695, -2.716, 10.998], [-0.857, 0.698, 11.032], [-1.267, 3.335, 11.114], [-4.057, 7.057, 11.073], [-5.456, -0.115, 11.178], [-6.023, 4.241, 11.167], [-8.017, -0.47, 11.38], [-6.656, -4.571, 12.517], [-2.737, -0.998, 12.606], [-3.602, 4.486, 12.794], [-5.814, 6.403, 12.965], [-8.642, -2.2, 13.002], [-9.761, 3.254, 13.068], [-4.597, 1.18, 13.111], [-2.122, 7.354, 13.446], [-5.856, -1.52, 13.734], [-1.752, 1.916, 13.796], [-6.706, 3.379, 13.802], [-3.212, -2.482, 15.128], [-5.213, -4.232, 15.232], [-7.713, -3.349, 15.264], [-4.194, 2.746, 15.27], [-2.158, 4.542, 15.285], [-1.181, -0.755, 15.263], [-3.689, 0.127, 15.375], [-4.724, 5.371, 15.248], [-7.2, -5.944, 15.364], [-8.682, 1.911, 15.327], [-8.181, -0.725, 15.327], [-6.155, 0.997, 15.408], [-1.704, 1.887, 17.01], [-5.678, -1.629, 16.975], [-2.714, 7.104, 16.815], [-6.683, 3.64, 17.013], [-7.694, 0.721, 17.49], [-3.691, 4.231, 17.442], [-6.697, -4.465, 17.474], [-2.7, -1.09, 17.439], [-9.729, 3.025, 17.97], [-5.693, 6.505, 17.968], [-8.725, -2.156, 17.972], [-4.693, 1.287, 18.035], [-6.684, -0.447, 19.648], [-2.717, 3.029, 19.663], [-7.728, 4.762, 19.68], [-3.697, 8.228, 19.675], [-7.203, 2.162, 19.679], [-3.195, 5.641, 19.632], [-6.212, -3.062, 19.724], [-2.2, 0.395, 19.651], [-9.234, 0.424, 19.571], [-5.191, 3.9, 19.709], [-8.208, -4.773, 19.649], [-4.183, -1.314, 19.675]]}}, {"contact_face": "(111)", "contact_strains_percent": [-0.4, -0.4], "area_angstrom2": 97.6, "formula": "Ge105Ir44Y26", "electron_barrier_eV": 0.46, "hole_barrier_eV": 0.2, "interface_energy_J_per_m2": 0.51, "rough_electron_barriers_at_the_semiconductors_upper_and_lower_faces_from_the_field_in_its_middle_eV": [0.41, 0.51], "depth_of_the_deepest_atom_whose_bonding_differs_from_the_bulks_angstrom": 4.1, "k_mesh": [4, 4, 1], "largest_force_eV_per_angstrom": 0.104, "relaxation_settled": true, "thickest_mixed_layer_angstrom": 2.6, "contact_atoms": 70, "contact_atoms_over_3.6_angstrom_from_the_semiconductors": 36, "structure_from_the_learned_potential": {"lattice_angstrom": [[-2.007, 10.427, 0.0], [-8.027, -6.951, 0.0], [-1.704, 1.119, 37.231]], "species": ["Y", "Y", "Y", "Y", "Ir", "Ir", "Ir", "Ir", "Y", "Y", "Y", "Y", "Ge", "Ge", "Ge", "Ge", "Ir", "Ge", "Ir", "Ir", "Ir", "Ir", "Ir", "Ge", "Ir", "Ge", "Ge", "Ge", "Ge", "Ge", "Ge", "Ge", "Ge", "Y", "Ge", "Ge", "Ge", "Ge", "Ge", "Ge", "Ge", "Ge", "Ge", "Ge", "Ge", "Ge", "Ge", "Ge", "Ge", "Ge", "Ge", "Ge", "Ge", "Ge", "Ge", "Ge", "Ge", "Ge", "Ge", "Ge", "Ge", "Ge", "Ge", "Ge", "Ge", "Ge", "Ge", "Ge", "Ge", "Ge", "Ge", "Ge", "Ge", "Ge", "Ge", "Ge", "Ge", "Ge", "Ge", "Ge", "Ge", "Ge", "Ge", "Ge", "Ge", "Ge", "Ge", "Ge", "Ge", "Ge", "Ge", "Ge", "Ge", "Ge", "Ge", "Ge", "Ge", "Ge", "Ge", "Ge", "Ge", "Ge", "Ge", "Ge", "Ge", "Ge", "Ge", "Ge", "Ge", "Ge", "Ge", "Ge", "Ge", "Ge", "Ge", "Ge", "Ge", "Ge", "Y", "Y", "Ir", "Ge", "Ge", "Ge", "Ge", "Ge", "Ge", "Ge", "Y", "Y", "Y", "Ir", "Ir", "Ir", "Ir", "Y", "Y", "Y", "Y", "Ir", "Ir", "Ir", "Ir", "Ir", "Ir", "Ir", "Ir", "Ir", "Ir", "Ir", "Ir", "Y", "Y", "Y", "Y", "Ir", "Ir", "Ir", "Ir", "Y", "Y", "Y", "Y", "Ir", "Ir", "Ir", "Ir", "Ir", "Ir", "Ir", "Ir", "Ir", "Ir", "Ir", "Ir"], "cartesian_positions_angstrom": [[-6.819, -0.084, -16.015], [-2.838, 3.418, -15.96], [-7.788, 5.075, -15.925], [-3.769, 8.467, -15.877], [-4.776, -2.383, -15.337], [-1.751, 6.2, -15.341], [-5.802, 2.742, -15.292], [-0.742, 0.976, -15.176], [-7.844, -2.992, -14.863], [-3.718, 0.486, -14.808], [-8.66, 2.129, -14.512], [-5.018, 5.808, -14.463], [-5.826, -1.174, -13.413], [-7.19, -5.507, -13.258], [-4.454, 3.058, -13.304], [-1.26, -0.638, -13.241], [-8.195, -0.308, -13.197], [-2.176, 4.844, -13.153], [-2.912, 7.197, -13.084], [-5.649, -3.612, -13.022], [-6.825, 3.978, -12.983], [-3.414, -1.813, -12.902], [-5.844, 1.22, -12.409], [-9.403, 0.992, -11.412], [-9.447, 3.363, -11.314], [-3.873, 0.1, -11.333], [-1.531, 1.19, -11.384], [-4.492, 7.201, -11.169], [-6.623, 5.734, -11.149], [-1.257, 3.613, -11.077], [-6.826, -2.82, -11.027], [-7.11, -0.313, -10.893], [-7.058, 2.786, -10.862], [-4.204, 4.257, -10.755], [-9.973, 3.492, -8.875], [-3.983, -0.012, -8.759], [-6.003, -3.513, -8.712], [-3.994, 7.051, -8.692], [-1.956, 3.483, -8.596], [-7.976, 0.009, -8.573], [-6.118, 3.403, -8.551], [-1.968, 1.106, -7.843], [-1.975, 8.182, -7.82], [-4.029, -2.297, -7.818], [-4.023, 4.686, -7.798], [-8.083, 4.636, -7.77], [-5.944, 1.108, -7.743], [-7.976, -2.315, -7.743], [-8.027, -2.317, -5.325], [-2.007, 8.11, -5.325], [-6.02, 1.158, -5.325], [-8.027, 4.634, -5.325], [-2.007, 1.158, -5.325], [-4.013, 4.634, -5.325], [-4.013, -2.317, -5.325], [-6.02, -1.158, -4.506], [-8.027, 2.317, -4.506], [-4.013, 2.317, -4.506], [-6.02, 5.793, -4.506], [-8.027, -4.634, -4.506], [-2.007, 5.793, -4.506], [-2.007, -1.158, -4.506], [-6.02, -1.158, -2.048], [-8.027, 2.317, -2.048], [-4.013, 2.317, -2.048], [-6.02, 5.793, -2.048], [-8.027, -4.634, -2.048], [-2.007, 5.793, -2.048], [-2.007, -1.158, -2.048], [-4.013, 0.0, -1.229], [-6.02, 3.476, -1.229], [-2.007, 3.476, -1.229], [-4.013, 6.951, -1.229], [-6.02, -3.476, -1.229], [-8.027, 0.0, -1.229], [-2.007, 10.427, -1.229], [-4.013, 0.0, 1.229], [-6.02, 3.476, 1.229], [-2.007, 3.476, 1.229], [-4.013, 6.951, 1.229], [-6.02, -3.476, 1.229], [-8.027, 0.0, 1.229], [0.0, 0.0, 1.229], [-2.007, 1.158, 2.048], [-4.013, 4.634, 2.048], [-8.027, -2.317, 2.048], [-2.007, 8.11, 2.048], [-4.013, -2.317, 2.048], [-6.02, 1.158, 2.048], [-8.027, 4.634, 2.048], [-2.007, 1.158, 4.506], [-4.013, 4.634, 4.506], [-8.027, -2.317, 4.506], [-2.007, 8.11, 4.506], [-4.013, -2.317, 4.506], [-6.02, 1.158, 4.506], [-8.027, 4.634, 4.506], [-8.027, -4.634, 5.325], [-2.007, 5.793, 5.325], [-6.02, -1.158, 5.325], [-8.027, 2.317, 5.325], [-2.007, -1.158, 5.325], [-4.013, 2.317, 5.325], [-6.02, 5.793, 5.325], [-8.096, 2.4, 7.737], [-6.069, 5.825, 7.746], [-1.966, 5.82, 7.785], [-3.994, 2.345, 7.761], [-1.976, -1.12, 7.811], [-8.103, -4.575, 7.829], [-5.978, -1.188, 7.862], [-4.014, 6.892, 8.59], [-5.956, 3.551, 8.642], [-3.951, 0.075, 8.69], [-7.981, 0.013, 8.697], [-2.1, 3.549, 8.727], [-6.06, -3.549, 8.79], [-0.157, 0.153, 8.875], [-8.128, 2.558, 10.508], [-3.672, -2.194, 10.728], [-3.16, 3.371, 10.994], [-3.758, 5.792, 11.015], [-1.014, 2.237, 11.096], [-3.19, 0.773, 11.111], [-7.427, -0.242, 11.166], [-2.079, 7.632, 11.227], [-5.975, 4.242, 11.196], [-5.788, -4.096, 11.384], [-1.382, 5.019, 12.662], [-0.61, -0.273, 12.773], [-5.572, 1.575, 12.719], [-7.612, -4.42, 13.009], [-3.46, -0.675, 13.097], [-8.532, 1.095, 13.13], [-4.461, 4.426, 13.161], [-6.124, -1.794, 13.514], [-3.799, 7.245, 13.778], [-7.451, 4.095, 13.788], [-2.572, 2.195, 13.881], [-8.488, -3.072, 15.207], [-9.56, 2.128, 15.364], [-4.556, 0.369, 15.333], [-7.027, 1.3, 15.33], [-8.039, -5.689, 15.367], [-9.006, -0.46, 15.32], [-5.012, 3.022, 15.358], [-2.992, 4.772, 15.376], [-2.036, -0.496, 15.405], [-4.011, -2.208, 15.414], [-5.515, 5.601, 15.438], [-6.034, -3.992, 15.42], [-2.496, 2.132, 17.081], [-6.531, -1.33, 16.901], [-3.494, 7.357, 17.033], [-7.539, 3.854, 17.05], [-4.557, -3.656, 17.57], [-0.526, -0.155, 17.57], [-5.473, 1.579, 17.533], [-1.449, 4.975, 17.506], [-3.529, -0.769, 18.101], [-7.516, -4.223, 18.07], [-4.515, 4.462, 18.06], [-8.515, 0.967, 18.025], [-7.034, 5.331, 19.812], [-3.008, 8.798, 19.775], [-5.995, 0.121, 19.686], [-1.985, 3.588, 19.788], [-5.022, 7.045, 19.747], [-9.034, 3.574, 19.746], [-3.992, 1.865, 19.796], [-8.003, -1.597, 19.712], [-5.509, -2.499, 19.794], [-1.502, 0.959, 19.833], [-6.509, 2.72, 19.717], [-2.503, 6.178, 19.652]]}, "structure_relaxed_in_r2scan": {"lattice_angstrom": [[-2.007, 10.427, 0.0], [-8.027, -6.951, 0.0], [-1.714, 1.111, 37.202]], "species": ["Y", "Y", "Y", "Y", "Ir", "Ir", "Ir", "Ir", "Y", "Y", "Y", "Y", "Ge", "Ge", "Ge", "Ge", "Ir", "Ge", "Ir", "Ir", "Ir", "Ir", "Ir", "Ge", "Ir", "Ge", "Ge", "Ge", "Ge", "Ge", "Ge", "Ge", "Ge", "Y", "Ge", "Ge", "Ge", "Ge", "Ge", "Ge", "Ge", "Ge", "Ge", "Ge", "Ge", "Ge", "Ge", "Ge", "Ge", "Ge", "Ge", "Ge", "Ge", "Ge", "Ge", "Ge", "Ge", "Ge", "Ge", "Ge", "Ge", "Ge", "Ge", "Ge", "Ge", "Ge", "Ge", "Ge", "Ge", "Ge", "Ge", "Ge", "Ge", "Ge", "Ge", "Ge", "Ge", "Ge", "Ge", "Ge", "Ge", "Ge", "Ge", "Ge", "Ge", "Ge", "Ge", "Ge", "Ge", "Ge", "Ge", "Ge", "Ge", "Ge", "Ge", "Ge", "Ge", "Ge", "Ge", "Ge", "Ge", "Ge", "Ge", "Ge", "Ge", "Ge", "Ge", "Ge", "Ge", "Ge", "Ge", "Ge", "Ge", "Ge", "Ge", "Ge", "Ge", "Ge", "Y", "Y", "Ir", "Ge", "Ge", "Ge", "Ge", "Ge", "Ge", "Ge", "Y", "Y", "Y", "Ir", "Ir", "Ir", "Ir", "Y", "Y", "Y", "Y", "Ir", "Ir", "Ir", "Ir", "Ir", "Ir", "Ir", "Ir", "Ir", "Ir", "Ir", "Ir", "Y", "Y", "Y", "Y", "Ir", "Ir", "Ir", "Ir", "Y", "Y", "Y", "Y", "Ir", "Ir", "Ir", "Ir", "Ir", "Ir", "Ir", "Ir", "Ir", "Ir", "Ir", "Ir"], "cartesian_positions_angstrom": [[-6.802, -0.098, -16.007], [-2.86, 3.439, -15.952], [-7.776, 5.066, -15.894], [-3.742, 8.466, -15.842], [-4.74, -2.368, -15.358], [-1.717, 6.239, -15.374], [-5.783, 2.756, -15.326], [-0.711, 0.964, -15.201], [-7.838, -3.003, -14.852], [-3.708, 0.497, -14.782], [-8.637, 2.143, -14.485], [-5.009, 5.826, -14.374], [-5.813, -1.172, -13.399], [-7.176, -5.518, -13.253], [-4.454, 3.031, -13.309], [-1.272, -0.586, -13.245], [-8.18, -0.317, -13.193], [-2.163, 4.859, -13.178], [-2.885, 7.238, -13.098], [-5.655, -3.592, -13.037], [-6.805, 3.981, -12.964], [-3.436, -1.81, -12.888], [-5.824, 1.177, -12.388], [-9.401, 0.994, -11.394], [-9.398, 3.377, -11.303], [-3.882, 0.061, -11.274], [-1.532, 1.122, -11.319], [-4.483, 7.181, -11.185], [-6.619, 5.746, -11.163], [-1.242, 3.558, -11.108], [-6.824, -2.848, -11.004], [-7.13, -0.345, -10.886], [-7.009, 2.781, -10.863], [-4.202, 4.279, -10.781], [-9.979, 3.499, -8.862], [-3.992, -0.012, -8.724], [-6.031, -3.497, -8.69], [-4.023, 7.06, -8.708], [-1.971, 3.482, -8.623], [-7.988, 0.009, -8.56], [-6.11, 3.443, -8.551], [-1.966, 1.112, -7.845], [-1.995, 8.18, -7.819], [-4.049, -2.303, -7.806], [-4.022, 4.694, -7.805], [-8.092, 4.647, -7.767], [-5.956, 1.134, -7.746], [-8.008, -2.312, -7.738], [-8.027, -2.317, -5.325], [-2.007, 8.11, -5.325], [-6.02, 1.158, -5.325], [-8.027, 4.634, -5.325], [-2.007, 1.158, -5.325], [-4.013, 4.634, -5.325], [-4.013, -2.317, -5.325], [-6.02, -1.158, -4.506], [-8.027, 2.317, -4.506], [-4.013, 2.317, -4.506], [-6.02, 5.793, -4.506], [-8.027, -4.634, -4.506], [-2.007, 5.793, -4.506], [-2.007, -1.158, -4.506], [-6.02, -1.158, -2.048], [-8.027, 2.317, -2.048], [-4.013, 2.317, -2.048], [-6.02, 5.793, -2.048], [-8.027, -4.634, -2.048], [-2.007, 5.793, -2.048], [-2.007, -1.158, -2.048], [-4.013, 0.0, -1.229], [-6.02, 3.476, -1.229], [-2.007, 3.476, -1.229], [-4.013, 6.951, -1.229], [-6.02, -3.476, -1.229], [-8.027, 0.0, -1.229], [-2.007, 10.427, -1.229], [-4.013, 0.0, 1.229], [-6.02, 3.476, 1.229], [-2.007, 3.476, 1.229], [-4.013, 6.951, 1.229], [-6.02, -3.476, 1.229], [-8.027, 0.0, 1.229], [0.0, 0.0, 1.229], [-2.007, 1.158, 2.048], [-4.013, 4.634, 2.048], [-8.027, -2.317, 2.048], [-2.007, 8.11, 2.048], [-4.013, -2.317, 2.048], [-6.02, 1.158, 2.048], [-8.027, 4.634, 2.048], [-2.007, 1.158, 4.506], [-4.013, 4.634, 4.506], [-8.027, -2.317, 4.506], [-2.007, 8.11, 4.506], [-4.013, -2.317, 4.506], [-6.02, 1.158, 4.506], [-8.027, 4.634, 4.506], [-8.027, -4.634, 5.325], [-2.007, 5.793, 5.325], [-6.02, -1.158, 5.325], [-8.027, 2.317, 5.325], [-2.007, -1.158, 5.325], [-4.013, 2.317, 5.325], [-6.02, 5.793, 5.325], [-8.07, 2.385, 7.746], [-6.054, 5.83, 7.754], [-1.939, 5.798, 7.792], [-3.984, 2.351, 7.78], [-1.953, -1.124, 7.819], [-8.082, -4.6, 7.803], [-5.984, -1.183, 7.876], [-3.973, 6.88, 8.586], [-5.946, 3.56, 8.654], [-3.94, 0.069, 8.68], [-7.979, -0.008, 8.752], [-2.057, 3.521, 8.721], [-6.051, -3.552, 8.774], [-0.102, 0.132, 8.857], [-8.12, 2.504, 10.517], [-3.655, -2.17, 10.689], [-3.148, 3.364, 10.99], [-3.775, 5.785, 10.997], [-1.038, 2.21, 11.144], [-3.197, 0.764, 11.112], [-7.343, -0.258, 11.18], [-2.157, 7.674, 11.238], [-6.019, 4.305, 11.175], [-5.808, -4.056, 11.33], [-1.381, 5.023, 12.622], [-0.64, -0.251, 12.764], [-5.564, 1.587, 12.724], [-7.577, -4.387, 13.014], [-3.482, -0.669, 13.11], [-8.561, 1.086, 13.143], [-4.495, 4.439, 13.154], [-6.153, -1.756, 13.502], [-3.783, 7.24, 13.773], [-7.467, 4.078, 13.782], [-2.584, 2.208, 13.884], [-8.519, -3.062, 15.209], [-9.554, 2.149, 15.315], [-4.549, 0.382, 15.338], [-7.031, 1.282, 15.322], [-8.058, -5.686, 15.352], [-9.018, -0.458, 15.303], [-5.03, 3.027, 15.364], [-3.016, 4.77, 15.382], [-2.043, -0.489, 15.416], [-4.018, -2.213, 15.358], [-5.522, 5.614, 15.426], [-6.051, -3.976, 15.378], [-2.512, 2.149, 17.09], [-6.529, -1.334, 16.882], [-3.515, 7.359, 17.008], [-7.557, 3.87, 17.035], [-4.584, -3.64, 17.551], [-0.546, -0.167, 17.538], [-5.472, 1.595, 17.509], [-1.451, 5.002, 17.486], [-3.54, -0.758, 18.097], [-7.538, -4.222, 18.05], [-4.535, 4.477, 18.051], [-8.524, 0.984, 17.99], [-7.036, 5.338, 19.752], [-2.994, 8.804, 19.73], [-6.015, 0.122, 19.66], [-2.016, 3.6, 19.773], [-5.03, 7.054, 19.7], [-9.042, 3.584, 19.713], [-3.999, 1.868, 19.775], [-7.998, -1.619, 19.668], [-5.531, -2.501, 19.749], [-1.502, 0.962, 19.776], [-6.516, 2.709, 19.692], [-2.525, 6.174, 19.622]]}}], "notes_on_the_results": {"notes": ["in all of its cells the two crystals have mixed, so the interface isn't abrupt: the barrier there is that of the mixed layer found, and not of the contact's own crystal and face, and the interface energy includes the heat of that reaction, as far as this thin cell and short search let it go", "the search could add or remove atoms at the chemical potentials given, as if from a reservoir, and the interface energy includes what that gained; had the two crystals been their only source, with pure elements left over, the same cells would give 1.01 J/m², or less if those elements reacted in turn"]}, "run_times": ["structure search with the learned potential PET-MAD, 2 runs (174 to 175 atoms): 1,015 to 1,068 s each on 16 vCPUs (AMD EPYC).", "r²SCAN relaxation in our DFT code, 2 runs (174 to 175 atoms): 305 to 525 s each on 16 vCPUs (AMD EPYC, Intel Xeon).", "r²SCAN single point in our DFT code (174 atoms): 638 s on 60 vCPUs (AMD EPYC).", "r²SCAN single point in our DFT code (175 atoms): 239 s on 60 vCPUs (AMD EPYC)."]}